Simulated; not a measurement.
{"formula": "Li4PdHfO6", "space_group": "C2", "property": "band gap", "method": {"name": "HSE06, without phonons or spin–orbit coupling, but for the values that name the coupling", "program": "dft", "known_error": "We have no test on such crystals, and in our tests on nine compounds of Pd, Pt or Ir without moments, none an oxide, fluoride or chloride, HSE06 missed the measured gap by 0.3 eV on average, either way."}, "notes": ["If this gap lies between the filled and the empty d levels of Pd, excitations within that shell can absorb light far below it.", "HSE06's band edges were sought on its k-mesh, at points where the ground state's bands lie at or near their edges, and where its own levels pointed to a narrower gap. So a place that symmetry doesn't fix is usually taken from those bands, and is only rough.", "The change that spin–orbit coupling makes to the gap is from HSE06 made self-consistent with it.", "Coordinates of k are in the reciprocal axes of the conventional cell."], "structure": {"cell": {"a": 5.171, "b": 9.021, "c": 5.161, "beta": 108.59}, "sites": [["Li", "2a", 0, 0, 0], ["Li", "2a", 0, 0.305, 0], ["Li", "2a", 0, 0.622, 0], ["Li", "2b", 0, 0.4727, 0.5], ["Pd", "2b", 0, 0.1396, 0.5], ["Hf", "2b", 0, 0.8075, 0.5], ["O", "4c", 0.23, 0.977, 0.7398], ["O", "4c", 0.2455, 0.1448, 0.264], ["O", "4c", 0.2402, 0.2963, 0.7358]], "relaxed_in": "r²SCAN", "starting_structure": "a calculated one from the Open Quantum Materials Database"}, "values": {"band_gap_eV": 3.55, "gap_type": "indirect", "valence_top_at": "near k = (0.49, 0, −0.53)", "conduction_bottom_at": "zone-boundary point k = (0, 1, 0.5)", "least_direct_gap_eV": 3.68, "least_direct_gap_at": "zone-boundary point k = (0, 1, 0.5)", "band_gap_with_spin_orbit_eV": 3.55, "least_direct_gap_with_spin_orbit_eV": 3.68}, "ground_state": {"method": "r²SCAN", "program": "dft", "energy_above_hull_meV_per_atom": 23, "band_gap_eV": 2.21, "band_gap_with_spin_orbit_eV": 2.2, "magnetic_order": "none"}, "run_times": {"this_property": ["HSE06 single point with band energies, 2 runs (12 atoms): 26 s (36 k-points, bands at 3 k-points) and 28 s (100 k-points, bands at 8 k-points) on 16 vCPUs (Intel Xeon).", "HSE06+SOC single point with band energies (12 atoms, 36 k-points, bands at 3 k-points): 90 s on 16 vCPUs (Intel Xeon).", "Together these used 38 vCPU-minutes."]}}